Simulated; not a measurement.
{"formula": "U3TiGe5", "space_group": "P6_3/mcm", "property": "Bader charges", "method": {"name": "r²SCAN, with Bader's analysis of the density", "program": "our DFT code", "known_error": "In our tests on over 100 crystals, our DFT code's and VASP's mean charges of an element differed by 0.01 e in the median, and by about 0.3 e at most, in perchlorates, where our DFT code's match a calculation with all the electrons."}, "notes": ["Sites are numbered by element in the order of the structure's list, and are given only where an element's atoms differ by 0.05 e or more.", "A Bader charge is not an oxidation state: in a salt it's usually smaller, and in an alloy it also counts how the atoms share the space.", "Our own script averages the atoms' charges, and gives any maximum of the density on a bond between two like atoms of a non-metal or metalloid to those atoms.", "Electrons between the atoms, as in an electride, count as an atom's unless the density has a maximum there.", "The values leave out spin–orbit coupling.", "The remaining notes are on the crystal's structure and ground state.", "A partly filled 5f shell has several states in r²SCAN, and a calculation can end in one that is up to 0.1 eV per atom above the lowest, with another gap and another ranking of the magnetic orders. In our tests, r²SCAN's volumes for metals with moments on uranium ran from 4% too small to 7% too large.", "DFT can miss strong correlation in the 5f bands of uranium, so the real states at the Fermi level may be quite different.", "r²SCAN can give a metal moments that are too large, or that the real one lacks, and can choose the wrong order."], "caution": "The crystal's structure or ground state is in some doubt; see the notes after the results.", "values": {"mean_charges_e": {"U": 1.32, "Ti": 1.25, "Ge": -1.04}, "charges_of_unlike_sites_e": {"Ge1": -0.84, "Ge2": -1.17}, "mean_basin_volumes_Å3": {"U": 20.9, "Ti": 10.9, "Ge": 21.8}}, "structure": {"cell": {"a": 8.569, "c": 5.746}, "sites": [["U", "6g", 0.3871, 0, 0.25], ["Ti", "2b", 0, 0, 0], ["Ge", "4d", "1/3", "2/3", 0], ["Ge", "6g", 0.7406, 0, 0.25]], "relaxed_in": "r²SCAN", "starting_structure": "a calculated one from the Materials Project"}, "ground_state": {"method": "r²SCAN", "program": "our DFT code", "energy_above_hull_meV_per_atom": 0, "magnetic_order": "ferrimagnetic"}, "notes_on_the_results": {"notes": ["The remaining notes are on the crystal's structure and ground state.", "The ground state's moments on uranium are the spins alone, without the orbital moments that spin–orbit coupling brings. The real moments on uranium, and their order, may be quite different, and in many such metals they vanish.", "In its magnetic order, a distortion strains the crystal by up to 0.3% and shifts atoms by up to 0.02 Å, which is averaged out in the structure that is given."]}, "run_times": {"this_property": ["Our DFT code, r²SCAN single point with Bader charges (18 atoms, 324 k-points, spin-polarised): 3.2 min on 16 vCPUs (AMD EPYC)."]}}